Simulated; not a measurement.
{"formula": "NiPt2Ge3", "space_group": "C2/m", "property": "relaxed structure and formation energy", "method": {"name": "r²SCAN", "program": "our DFT code", "known_error": "On alloys and other crystals with few anions or none in our tests, it missed measured formation enthalpies by 0.05 eV per atom and volumes by 1.5% on average. Its competing phases and elements may have used any of our builds. Put on one zero, their energies agreed within 0.13 meV per atom in nine of ten, but about one magnetic run in fifty ended in another state."}, "notes": ["A learned potential took the relaxation's first steps, and DFT finished it. No distortion of lower symmetry was looked for, except any that an order of spins or orbitals brings, so the crystal may be unstable against one.", "The values with spin–orbit coupling rest on a further run, with no atom moved. All the others leave it out. In our tests on six compounds, our DFT code and VASP differed by 0.01 eV per atom on average in the coupling's effect on the formation energy.", "The hull is built from a list of measured and predicted phases of these elements, in the same method. Most of those were relaxed by a learned potential and then loosely by DFT, which in a few left the potential's cell as it was.", "In our tests the cohesive energies of 22 transition metals missed by 0.4 eV per atom on average, and a compound carries its elements' errors in proportion.", "The states at the Fermi level are averaged over about 0.1 eV.", "A label such as Ni1 counts that element's sites, in the structure's order.", "The formation energy is relative to ferromagnetic fcc Ni, fcc Pt and diamond Ge.", "Our list of phases has no other structure of this formula, so none was compared."], "structure": {"cell": {"a": 12.216, "b": 3.802, "c": 8.339, "beta": 96.92}, "sites": [["Ni", "2a", 0, 0, 0], ["Ni", "2d", 0, 0.5, 0.5], ["Pt", "4i", 0.1605, 0, 0.8341], ["Pt", "4i", 0.333, 0, 0.656], ["Ge", "4i", 0.1243, 0, 0.5296], ["Ge", "4i", 0.1913, 0, 0.1414], ["Ge", "4i", 0.4791, 0, 0.1823]], "relaxed_in": "r²SCAN", "before_relaxation": {"source": "a calculated one from the Alexandria database", "space_group": "C2/m", "cell": {"a": 12.353, "b": 3.831, "c": 8.437, "beta": 96.65}, "sites": [["Ni", "2a", 0, 0, 0], ["Ni", "2d", 0, 0.5, 0.5], ["Pt", "4i", 0.1607, 0, 0.8346], ["Pt", "4i", 0.3325, 0, 0.6552], ["Ge", "4i", 0.1249, 0, 0.5304], ["Ge", "4i", 0.1913, 0, 0.1412], ["Ge", "4i", 0.4792, 0, 0.1841]]}}, "values": {"formation_energy_eV_per_atom": -0.379, "energy_above_hull_meV_per_atom": 29, "cohesive_energy_eV_per_atom": 4.99, "band_gap_eV": 0.0, "states_at_fermi_level_per_eV_per_atom": 0.38, "unenhanced_sommerfeld_coefficient_mJ_per_K2_per_mol_of_atoms": 0.9, "density_g_per_cm3": 11.52, "volume_Å3_per_atom": 16.02, "magnetic_order": "none", "formation_energy_with_spin_orbit_eV_per_atom": -0.363, "band_gap_with_spin_orbit_eV": 0.0, "states_at_fermi_level_with_spin_orbit_per_eV_per_atom": 0.39, "dimensions_of_bonding": 3, "is_polar": false, "nearest_neighbours_Å": {"Ni–Ge": 2.43, "Pt–Ge": 2.52}, "neighbours": {"Ni1 and Ni2": "6 Ge at 2.43 to 2.63 Å and 2 Pt at 2.53 to 2.55 Å", "Pt1 and Pt2": "6 Ge at 2.52 to 2.64 Å, 1 Ni at 2.53 to 2.55 Å and 1 Pt at 2.72 Å", "Ge1": "2 Ni at 2.43 Å and 4 Pt (1 at 2.52, 2 at 2.54 and 1 at 2.64 Å)", "Ge2": "1 Ni at 2.49 Å and 5 Pt (1 at 2.54, 2 at 2.58 and 2 at 2.62 Å)", "Ge3": "3 Ni (2 at 2.47 and 1 at 2.63 Å) and 3 Pt (1 at 2.52 and 2 at 2.55 Å)"}, "shortest_distances_of_other_pairs_Å": {"Ge–Ge": 3.02, "Ni–Ni": 3.8}, "lowest_mixture_of_other_formulas": [{"formula": "NiPtGe2", "space_group": "P2_1/m", "share_of_atoms": 0.667, "formation_energy_eV_per_atom": -0.377, "structure_is_from": "OQMD"}, {"formula": "PtGe", "space_group": "Pnma", "share_of_atoms": 0.333, "formation_energy_eV_per_atom": -0.471, "structure_is_from": "the Materials Project"}], "energy_above_that_mixture_meV_per_atom": 29}, "notes_on_the_results": {"notes": ["The relaxed crystal is itself among the listed phases, one from Alexandria.", "No lower state came from starting with parallel or opposed spins."]}, "run_times": {"relaxation_and_ground_state": ["The learned potential PET-OMat, first guess at the structure, which DFT may not use (12 atoms): 10 s on 4 vCPUs (AMD EPYC).", "Our DFT code, r²SCAN single point, 3 runs (12 atoms): from 18 s (200 k-points, light settings) to 24 s (240 k-points, light settings) on 4 vCPUs, summing to 62 s.", "Our DFT code, r²SCAN single point, 9 runs: from 8 s (12 atoms, 200 k-points, spin-polarised, light settings) to 45 s (24 atoms, 120 k-points, spin-polarised, light settings) on 16 vCPUs, summing to 3.6 min.", "Our DFT code, r²SCAN relaxation, 2 runs (12 atoms): 14 s (200 k-points, 6 steps) and 26 s (480 k-points, 4 steps) on 16 vCPUs (AMD EPYC).", "Our DFT code, r²SCAN single point with band energies (12 atoms, 240 k-points, bands at 314 k-points): 26 s on 16 vCPUs (AMD EPYC).", "Our DFT code, r²SCAN single point with density of states (12 atoms, 108 k-points, 864-point k-mesh for the density of states): 23 s on 16 vCPUs (AMD EPYC).", "Our DFT code, r²SCAN+SOC single point with density of states (12 atoms, 108 k-points, 864-point k-mesh for the density of states): 66 s on 16 vCPUs (AMD EPYC).", "Together these used 1.7 vCPU-hours."]}}